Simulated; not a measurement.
{"formula": "CsTa3O6(SeO3)2", "space_group": "P-3m1", "property": "band gap", "method": {"name": "HSE06, without phonons or spin–orbit coupling, but for the values that name the coupling", "program": "dft"}, "notes": ["The change that spin–orbit coupling makes to the gap is from HSE06 made self-consistent with it."], "values": {"band_gap_eV": 4.18, "gap_type": "direct", "valence_top_at": "Γ", "conduction_bottom_at": "Γ", "least_direct_gap_eV": 4.18, "band_gap_with_spin_orbit_eV": 4.1, "least_direct_gap_with_spin_orbit_eV": 4.1}, "structure": {"cell": {"a": 5.549, "c": 10.662}, "sites": [["Cs", "1a", 0, 0, 0], ["Ta", "1b", 0, 0, 0.5], ["Ta", "2d", "1/3", "2/3", 0.3016], ["Se", "2d", "1/3", "2/3", 0.7501], ["O", "6i", 0.1658, 0.8342, 0.3918], ["O", "6i", 0.4925, 0.5075, 0.8233]], "relaxed_in": "r²SCAN", "starting_structure": "a measured one from the Crystallography Open Database"}, "ground_state": {"method": "r²SCAN", "program": "dft", "energy_above_hull_meV_per_atom": 0, "band_gap_eV": 3.16, "band_gap_with_spin_orbit_eV": 3.08, "magnetic_order": "none"}, "notes_on_the_results": {"on_the_method": {"known_error": "In our tests on 35 oxides of early transition metals to which it gave over 4 eV, HSE06's gap was always wider than the measured one, mostly an edge of absorption, by 1.0 eV on average."}}, "run_times": {"this_property": ["HSE06 single point with band energies (18 atoms, 36 k-points, bands at 4 k-points): 27 s on 16 vCPUs (AMD EPYC).", "HSE06 single point (18 atoms, 18 k-points): 12 s on 16 vCPUs (AMD EPYC).", "HSE06+SOC single point (18 atoms, 18 k-points): 55 s on 16 vCPUs (AMD EPYC).", "Together these used 25 vCPU-minutes."]}}